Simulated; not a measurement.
{"formula": "Rb3P6N11", "space_group": "P4_132", "property": "lattice thermal conductivity", "of": {"temperature_K": 600}, "method": {"name": "the phonons' Boltzmann equation with three-phonon, four-phonon and isotope scattering, and wave-like tunnelling between branches, on forces from r²SCAN", "program": "The DFT code, phono3py 4.13 and FourPhonon 1.3, with our own scripts for the force constants", "known_error": "In our test of r²SCAN near 300 K on 44 crystals that are bonded in three dimensions, it lay typically 13% above single crystals' measured values and 50% above polycrystals', and one in ten was off by a factor of 2."}, "notes": ["The crystal is taken as perfectly ordered, and any mixing of its elements on one kind of site, as in a solid solution, would usually lower the conductivity, and greatly if their masses differ widely.", "The conductivity is a mean over directions, for the perfect lattice as it is at 0 K, whether or not that survives to this temperature.", "The force constants were fitted to the forces in 18 randomly displaced supercells, with Born charges found by perturbation theory with r²SCAN.", "The strongest bonds set the cubic forces' share, which says little of a loosely held atom.", "The carriers' medians are weighted by the heat that each mode carries, and that of the free path needn't be the product of the other two. These medians follow whichever modes still carry the heat, so more scattering can raise them.", "Branches are counted from the lowest at each wavevector.", "The phonons' mesh has 125 wavevectors, and a listed mode's share of the heat is that of all its equivalent wavevectors together. The modes nearest Γ also stand for the longer waves that the mesh misses, so their shares, and those of the lowest frequencies, depend on the mesh.", "Tunnelling between branches is in the conductivity, and is left out of the shares of the heat and of the medians.", "An element's sites are numbered in the order in which the structure lists them.", "Wavevectors q are in the reciprocal axes of the conventional cell.", "The remaining notes are on the crystal's structure and ground state.", "The gap in r²SCAN is typically 20 to 30% too narrow, by our tests."], "structure": {"cell": {"a": 10.525}, "sites": [["Rb", "4a", 0.375, 0.375, 0.375], ["Rb", "8c", 0.7619, 0.7619, 0.7619], ["P", "24e", 0.0405, 0.8206, 0.5475], ["N", "8c", 0.1994, 0.1994, 0.1994], ["N", "12d", 0.125, 0.1914, 0.4414], ["N", "24e", 0.0109, 0.3466, 0.2767]], "relaxed_in": "r²SCAN", "starting_structure": "a calculated one from the Materials Project"}, "values": {"conductivity_W_per_m_K": 1.8, "isotopically_pure_conductivity_W_per_m_K": 1.8, "conductivity_in_100_nm_grains_W_per_m_K": 1.6, "frequency_below_which_heat_is_carried_in_100_nm_grains_cm-1": {"50%": 171, "90%": 764}, "percent_of_heat_by_the_lowest_three_branches_in_100_nm_grains": 28, "lattice_thermal_diffusivity_mm2_per_s": 0.76, "isochoric_heat_capacity_MJ_per_m3_K": 2.38, "heat_carriers": {"median_free_path_nm": 2.9, "median_speed_km_per_s": 2.2, "median_lifetime_ps": 3.3, "percent_of_heat_capacity_that_carries_half_the_heat": 2.9}, "frequency_below_which_heat_is_carried_cm-1": {"50%": 84, "90%": 676}, "percent_of_heat_by_frequency_cm-1": {"0 to 200": 62, "200 to 400": 17, "400 to 600": 7, "600 to 800": 6, "800 to 1000": 2, "1000 to 1200": 5, "over 1200": 1}, "percent_of_heat_by_branch": {"1": 16, "2": 16, "3": 9, "4": 0, "5": 0, "6": 0, "7 to 240": 58}, "modes_that_carry_the_most_heat": [{"branch": 2, "at": "q = (1/5, 0, 0)", "equivalent_wavevectors": 6, "frequency_cm-1": 27, "speed_km_per_s": 3.8, "lifetime_ps": 24, "percent_of_heat": 10.7}, {"branch": 1, "at": "q = (1/5, 0, 0)", "equivalent_wavevectors": 6, "frequency_cm-1": 25, "speed_km_per_s": 3.5, "lifetime_ps": 26, "percent_of_heat": 9.7}, {"branch": 3, "at": "q = (1/5, 0, 0)", "equivalent_wavevectors": 6, "frequency_cm-1": 37, "speed_km_per_s": 4.4, "lifetime_ps": 16, "percent_of_heat": 9.2}, {"branch": 1, "at": "q = (1/5, 1/5, 0)", "equivalent_wavevectors": 12, "frequency_cm-1": 32, "speed_km_per_s": 2.6, "lifetime_ps": 8.7, "percent_of_heat": 2.9}, {"branch": 2, "at": "q = (1/5, 1/5, 0)", "equivalent_wavevectors": 12, "frequency_cm-1": 33, "speed_km_per_s": 2.5, "lifetime_ps": 7.3, "percent_of_heat": 2.4}, {"branch": 1, "at": "q = (1/5, 1/5, 1/5)", "equivalent_wavevectors": 8, "frequency_cm-1": 39, "speed_km_per_s": 2.1, "lifetime_ps": 14, "percent_of_heat": 1.9}, {"branch": 2, "at": "q = (1/5, 1/5, 1/5)", "equivalent_wavevectors": 8, "frequency_cm-1": 39, "speed_km_per_s": 2.1, "lifetime_ps": 12, "percent_of_heat": 1.8}, {"branch": 1, "at": "q = (2/5, 1/5, 0)", "equivalent_wavevectors": 24, "frequency_cm-1": 42, "speed_km_per_s": 1.1, "lifetime_ps": 9.3, "percent_of_heat": 0.8}], "heat_capacity_weighted_anharmonic_linewidth_percent_of_frequency": 1.8, "cubic_forces_at_classical_thermal_displacements_percent_of_harmonic": 17, "four_phonon_percent_of_heat_carrying_phonons_scattering": 9, "tunnelling_percent_of_conductivity": 42}, "ground_state": {"method": "r²SCAN", "program": "dft", "energy_above_hull_meV_per_atom": 0, "magnetic_order": "none"}, "notes_on_the_results": {"notes": ["The conductivity would be 6% higher without four-phonon scattering, and unchanged in the relaxation-time approximation.", "Our own correction for the longest sound waves, which phono3py's mesh samples poorly, gives 9% of the conductivity.", "The grains' walls are taken to scatter every phonon. The conductivity in grains includes 0.76 W/(m K) of tunnelling, which was calculated again with the walls' scattering added to the modes' widths.", "Tunnelling isn't calculated again for the mean values without four-phonon scattering and with one isotope of each element, but is held at 0.76 W/(m K).", "By the fitted force constants, the lowest optical mode at Γ is 46 cm⁻¹, with 100% of its kinetic energy on Rb (90% on Rb1); and the lowest mode of the waves that double the cell, at X, is 44 cm⁻¹, moving the atoms mostly across the wavevector, with 91% of its kinetic energy on Rb (75% on Rb1 and 16% on Rb2). A mode can be low because its atoms are heavy, so these shares needn't show which atom is held most loosely.", "A separate calculation of its harmonic spectrum, by frozen waves, found no imaginary mode at its own wavevectors."]}, "run_times": {"this_property": ["Drawing of randomly displaced supercells: 6 s on 4 vCPUs (Intel Xeon).", "r²SCAN single point, 22 runs: from 23 s (240 atoms, 2 k-points) to 88 s (400 atoms, 2 k-points) on 16 vCPUs, summing to 18 min.", "r²SCAN DFPT permittivity and Born charges with their ground state (80 atoms, 3×3×3 k-mesh, further k-points of its own for the field's response): 49 s on 16 vCPUs (AMD EPYC).", "phono3py and FourPhonon, phonon Boltzmann transport with three-phonon scattering and randomly sampled four-phonon processes, after a fit of force constants to given forces (80 atoms, 125 three-phonon q-points): 13 min on 16 vCPUs (Intel Xeon).", "Together these used 8.6 vCPU-hours."]}}